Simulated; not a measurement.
{"material": "amorphous Hf₄₆Al₂₆La₁₅Zr₁₃ oxynitride with 34% N", "nominal_atomic_percent": {"Al": 10.26, "Hf": 18.15, "La": 5.92, "N": 20.58, "O": 39.96, "Zr": 5.13}, "how_its_cells_were_made": "The learned potential PET-MAD-S 1.6 cooled 6 melts of about 100 atoms (starting temperature 4300 to 4500 K) at 94 to 98 K/ps, with its pressure corrected to DFT's, to 45% of their starting temperature, and then to 300 K in a few ps. VASP, in r²SCAN+rVV10 without spin, then relaxed each glass's atoms and volume at 0 K. Springs kept the hot anions from pairing. So fast a quench leaves more disorder than a real glass has, and the composition may really crystallise or unmix.", "cell": "Number 3 of 6. One cell's values scatter about the glass's.", "atoms_in_the_cell": {"Al": 10, "Hf": 18, "La": 6, "N": 20, "O": 40, "Zr": 5}, "structure": {"method": "A learned potential's quench, last relaxed in r²SCAN+rVV10 by our DFT code.", "cubic_cell_side_angstrom": 11.036, "positions_angstrom": {"Al": [[5.92, 6.81, 7.31], [6.97, 2.14, 9.79], [5.23, 10.73, 5.93], [1.59, 4.69, 4.12], [3.55, 1.19, 2.15], [5.53, 8.09, 5.09], [6.44, 4.26, 7.33], [4.48, 5.6, 2.73], [0.78, 1.76, 3.35], [10.83, 4.99, 1.6]], "Hf": [[10.08, 10.33, 2.79], [2.34, 1.13, 5.7], [7.23, 1.49, 6.97], [5.42, 10.33, 0.01], [7.86, 4.98, 1.62], [0.12, 8.49, 8.93], [2.73, 9.11, 5.96], [10.61, 10.75, 6.14], [5.34, 2.88, 0.88], [0.38, 6.9, 6.21], [3.27, 8.13, 8.86], [3.49, 6.11, 5.47], [2.87, 4.61, 10.76], [8.72, 7.66, 4.51], [5.27, 6.39, 10.62], [9.09, 1.99, 1.24], [4.61, 8.79, 2.5], [1.19, 2.25, 11.02]], "La": [[3.74, 1.25, 8.86], [7.96, 9.4, 8.32], [9.52, 3.45, 5.29], [9.24, 5.45, 9.34], [8.15, 8.26, 0.84], [5.15, 3.21, 4.59]], "N": [[1.62, 5.24, 6.04], [1.59, 8.29, 10.19], [3.19, 2.61, 0.93], [7.56, 3.11, 0.31], [1.94, 7.6, 4.78], [3.61, 10.97, 6.65], [1.63, 8.43, 7.46], [3.9, 9.83, 9.79], [5.22, 9.75, 4.39], [4.83, 7.03, 3.8], [0.85, 1.39, 7.06], [4.36, 7.82, 6.57], [5.56, 1.26, 10.61], [10.3, 3.61, 7.71], [0.74, 5.75, 2.91], [9.16, 1.19, 6.42], [3.43, 4.68, 3.94], [3.85, 10.55, 1.52], [2.13, 3.23, 9.29], [6.17, 2.75, 8.24]], "O": [[8.32, 9.83, 3.96], [0.18, 1.78, 1.75], [10.23, 2.16, 10.42], [10.62, 0.71, 4.13], [1.34, 10.38, 5.2], [5.55, 7.48, 8.92], [0.93, 4.36, 0.42], [6.37, 10.68, 7.25], [2.48, 1.32, 3.57], [8.06, 1.64, 2.98], [5.92, 4.47, 2.39], [7.04, 7.68, 5.96], [9.29, 7.99, 9.75], [5.45, 7.99, 0.8], [5.15, 5.25, 6.53], [1.67, 0.46, 10.38], [4.96, 4.29, 10.51], [9.73, 6.12, 5.3], [3.2, 2.8, 6.38], [9.11, 10.91, 1.23], [6.09, 1.11, 5.23], [9.59, 5.86, 0.69], [7.24, 3.47, 5.9], [7.2, 6.05, 0.04], [2.79, 8.17, 1.89], [10.31, 10.3, 8.19], [8.13, 1.1, 8.91], [7.26, 5.68, 7.96], [7.16, 9.62, 10.31], [10.08, 8.26, 3.0], [6.43, 9.94, 1.91], [7.91, 6.61, 2.93], [3.38, 6.21, 9.59], [9.51, 3.85, 2.25], [10.05, 8.72, 5.86], [5.2, 1.7, 2.69], [3.85, 5.81, 1.13], [0.72, 3.17, 4.36], [0.76, 9.81, 1.93], [10.82, 6.63, 8.11]], "Zr": [[6.83, 0.12, 3.42], [1.14, 7.73, 2.91], [10.13, 1.66, 8.38], [2.22, 9.8, 0.39], [1.4, 3.54, 7.4]]}}, "density": {"method": "The volume that VASP's r²SCAN+rVV10 gave after the learned potential's quench.", "known_error": "It was 4% from the measured density (root mean square) in 45 oxide glasses and dense films.", "g_per_cm3": 7.03}, "thermal_conductivity": {"method": "Calculated by the harmonic theory of Allen and Feldman, in r²SCAN+rVV10 without spin, by our plane-wave PAW DFT code. That relaxed the cell's atoms again at its volume, to 0.003 eV/Å, and found its force constants by perturbation theory, at 500 eV and Γ. They were interpolated to 4×4×4 wavevectors, with the long-ranged forces of the Born charges. A mode's diffusivity sums its couplings to the others by the heat flux, and we gave that sum's delta function a Gaussian's standard deviation of 1.2 meV, which is four spacings of the lower half of the modes. The modes have Bose–Einstein statistics, and the structure is frozen at every temperature. Anharmonicity, the long free paths of sound waves, any electrons' heat and a film's interfaces are left out.", "known_error": "It usually reads low, and it failed its check on films. For about 55 bulk oxide glasses at room temperature, it gave a median 0.8 of the measured value, and 0.65 to 1.1 for eight in ten. About a quarter of those were measured as diffusivities, which we multiplied by our own heat capacities. For 19 oxide and nitride films the median was 0.8 too, but that range was 0.5 to 1.6, and it predicted the changes between one laboratory's films no better than assuming none. In–Zn and In–Ga–Zn oxides read 0.45 to 0.75, and no oxide of Hf or Zr could be checked. Other temperatures are nearly unchecked, and the cold values can be much lower still, as Si₃N₄'s was at 100 K.", "at_300_k_w_per_m_k": 0.711, "along_x_y_and_z_at_300_k_w_per_m_k": [0.695, 0.772, 0.665], "by_temperature_w_per_m_k": {"100 K": 0.338, "150 K": 0.471, "200 K": 0.575, "250 K": 0.654, "300 K": 0.711, "400 K": 0.783, "500 K": 0.824, "600 K": 0.848}}, "dielectric_response": {"method": "Perturbation theory in r²SCAN+rVV10 by our DFT code, on a shifted 2×2×2 mesh, with the ions' part from the harmonic modes at Γ. One soft mode can dominate that part in a cell.", "known_error": "These weren't themselves checked against measurements. In 356 oxide cells both constants were a median 2% above those of a method in VASP, whose static constant erred by about 25% against measured oxides. That one was 1.6 to 1.8 times too high for five of nine films with much La or Zr, and only 0.4 to 0.6 of the four highest measured constants, those of Nb₂O₅, SrTa₂O₆, LaLuO₃ and a bismuth borate.", "electronic_dielectric_constant": 4.75, "static_dielectric_constant": 22.2, "mean_born_charges_e": {"Al": 2.75, "Hf": 4.67, "La": 4.27, "N": -2.97, "O": -2.53, "Zr": 4.66}}, "run_times": ["r²SCAN+rVV10 relaxation, perturbation theory with a field and Allen–Feldman sums in our DFT code (99 atoms): 677 s on 16 vCPUs (AMD EPYC)."]}